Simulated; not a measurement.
{"formula": "Sr2GaNbO6", "space_group": "C2/m", "property": "electric field gradients and quadrupole couplings", "method": {"name": "r²SCAN", "program": "dft", "known_error": "In our tests on 74 crystals, 83 quadrupole couplings of various elements lay typically 10% from the measured ones, and within 25% four times in five, though small ones can be far off."}, "notes": ["The gradients are for atoms at rest. Vzz is the tensor's principal value of largest size. A coupling is the size of eQVzz/h, for the isotope's tabulated quadrupole moment Q (Stone, IAEA, INDC(NDS)-0833, 2021). A site's number counts its element's sites in the structure's order.", "The remaining notes are on the crystal's structure and ground state.", "In a wide-gap oxide of Ti, V, Nb, Ta, Mo or W, the gap in r²SCAN is typically 0 to 15% below the measured edge of absorption, by our tests."], "structure": {"cell": {"a": 9.652, "b": 5.574, "c": 5.593, "beta": 125.4}, "sites": [["Sr", "4i", 0.2503, 0, 0.7516], ["Ga", "2a", 0, 0, 0], ["Nb", "2d", 0, 0.5, 0.5], ["O", "4i", 0.2499, 0, 0.2887], ["O", "8j", 0.0199, 0.2498, 0.7699]], "relaxed_in": "r²SCAN", "starting_structure": "a calculated one from the Alexandria database"}, "values": {"sites": {"Sr": {"Vzz_1e21_V_per_m2": -1.46, "asymmetry": 0.47, "isotope": "87Sr", "quadrupole_coupling_size_MHz": 10.8, "highest_NQR_line_MHz": 1.76}, "Ga": {"Vzz_1e21_V_per_m2": 0.21, "asymmetry": 0.27, "Vzz_axis": "along b", "isotope": "69Ga", "quadrupole_coupling_size_MHz": 0.848, "highest_NQR_line_MHz": 0.429}, "Nb": {"Vzz_1e21_V_per_m2": 0.52, "asymmetry": 0.36, "isotope": "93Nb", "quadrupole_coupling_size_MHz": 4.03, "highest_NQR_line_MHz": 0.664}, "O1": {"Vzz_1e21_V_per_m2": 3.45, "asymmetry": 0.2, "isotope": "17O", "quadrupole_coupling_size_MHz": 2.13, "highest_NQR_line_MHz": 0.636}, "O2": {"Vzz_1e21_V_per_m2": 3.38, "asymmetry": 0.03, "isotope": "17O", "quadrupole_coupling_size_MHz": 2.09, "highest_NQR_line_MHz": 0.627}}}, "ground_state": {"method": "r²SCAN", "program": "dft", "energy_above_hull_meV_per_atom": 0, "magnetic_order": "none"}, "notes_on_the_results": {"notes": ["By Löwdin's projections, Ga's p orbital along the axis of Vzz holds 0.45 electrons, and the two across it 0.45 each on average. These counts move charge from anions to cations, so they compare only between sites with like neighbours, and to about 0.03 electron. In our tests an imbalance of under 0.2 electron followed the gradient poorly.", "The remaining notes are on the crystal's structure and ground state.", "The crystal's relaxation began in space group P2_1/c with 20 atoms in the primitive cell, and ended within 0.03 Å of the higher symmetry of space group C2/m."]}, "run_times": {"this_property": ["r²SCAN single point with electric field gradients (10 atoms, 300 k-points): 11 s on 4 vCPUs (AMD EPYC).", "r²SCAN single point (10 atoms, 300 k-points): 19 s on 4 vCPUs (AMD EPYC).", "Together these used 2.0 vCPU-minutes."]}}